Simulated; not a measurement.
{"formula": "Na2ErYSe4", "space_group": "P2/m", "property": "effective masses", "method": {"name": "r²SCAN+rVV10 without spin–orbit coupling or phonons, as the bare bands' conductivity masses, averaged over each edge's carriers at 300 K", "program": "Our DFT code and BoltzTraP2 26.3.1", "known_error": "We have no test with 4f electrons in the core, and in our tests against HSE06 with spin–orbit coupling, r²SCAN's mean masses were 8% off for the electrons of 12 semiconductors and 13% off for the holes of nine, which were mostly too light."}, "notes": ["A carrier's mass is the harmonic mean over directions.", "The distance to the next band is the least at one k-point, among the states within 0.1 eV of the edge.", "Real 4f levels, which are left out, can lie within the gap, and then take the place of a band edge.", "Spin–orbit coupling splits a degenerate valence top, and can make the holes' density-of-states mass lighter.", "Coordinates of k are in the reciprocal axes of the conventional cell.", "The remaining notes are on the crystal's structure and ground state.", "Er is calculated as trivalent, with its 4f electrons held in the core, so their moment and levels are left out. Its PAW file is pslibrary's, regenerated with an added f projector that was set by agreement with VASP.", "The gap in r²SCAN+rVV10 is usually too narrow, but the 4f levels that are left out, above all Pr's and Tb's, can really lie inside a wide gap, and make the real one narrower still."], "values": {"electron_mass_mₑ": 0.53, "electron_masses_by_direction_mₑ": {"at 5° from the normal to the ab plane": 0.71, "across that direction": 0.47}, "electron_density_of_states_mass_mₑ": 1.1, "effective_density_of_conduction_states_at_300_K_per_cm3": 2.8e+19, "conduction_bottom_at": "zone-boundary point k = (0.5, 0.5, −0.5)", "distance_to_the_next_conduction_band_eV": 0.01, "hole_mass_mₑ": 0.74, "hole_masses_by_direction_mₑ": {"along b": 0.54, "along a": 0.54, "normal to the ab plane": 2.8}, "hole_density_of_states_mass_mₑ": 1.5, "effective_density_of_valence_states_at_300_K_per_cm3": 4.5e+19, "valence_top_at": "Γ", "distance_to_the_next_valence_band_eV": 0.0}, "structure": {"cell": {"a": 7.085, "b": 4.09, "c": 7.258, "beta": 108.98}, "sites": [["Na", "1a", 0, 0, 0], ["Na", "1e", 0.5, 0.5, 0], ["Er", "1f", 0, 0.5, 0.5], ["Y", "1g", 0.5, 0, 0.5], ["Se", "2m", 0.2413, 0, 0.7313], ["Se", "2n", 0.2533, 0.5, 0.2674]], "relaxed_in": "r²SCAN+rVV10", "starting_structure": "a calculated one from the Alexandria database"}, "ground_state": {"method": "r²SCAN+rVV10", "program": "our DFT code", "energy_above_hull_meV_per_atom": 0, "magnetic_order_without_4f_moments": "none"}, "notes_on_the_results": {"notes": ["The conduction band comes within 0.02 eV of its bottom at Γ too.", "Two bands meet at the valence top, to within 5 meV."]}, "run_times": {"this_property": ["Our DFT code, r²SCAN+rVV10 single point with band energies (8 atoms, 54 k-points, bands at 78 k-points): 23 s on 4 vCPUs (Intel Xeon).", "Our DFT code, r²SCAN+rVV10 single point with band energies, 4 runs (8 atoms, 54 k-points): from 6 s (bands at 257 k-points) to 14 s (bands at 298 k-points) on 16 vCPUs, summing to 36 s.", "BoltzTraP2, band interpolation and Boltzmann transport (8 atoms, 5 bands, 597 irreducible k-points): 7 s on 4 vCPUs (AMD EPYC).", "Together these used 12 vCPU-minutes."]}}